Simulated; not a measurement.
{"formula": "SrMg2Au2Ge2", "space_group": "R-3m", "property": "orbital make-up of the electronic states", "method": {"name": "r²SCAN, with Löwdin's projections of the states", "program": "our DFT code", "known_error": "In our tests on 61 crystals, our DFT code and VASP agreed within 0.05 eV on a centre and 1 point on a share nine times in ten, but another choice of orbitals often changes a share by 10 to 60% of itself, and typically moves a centre by 0.1 eV, or by 0.3 for an early metal's d and 0.7 for a metal's p."}, "notes": ["Our DFT code projects the states on free atoms' orbitals, made orthogonal by Löwdin's method, and our own script averages over energy, so counts and shares are approximate.", "A shell's centre is the mean energy of the middle 80% of its filled states, over all its element's atoms, and its marks are the means around their 10% and 90% points. Its count includes its share of the bonds, so a formally empty shell has one too.", "Energies are from the Fermi level, and states are counted down to −12 eV, or −17 for Ge 4s and Ge 4p. A shell may have gaps between its marks, so its centre is a mean and needn't be a level. Weight in a distant band can pull a mark far out, and the centre too.", "Densities of states are of both spins, and are converged to about 5%, except beside narrow peaks and in dips. Those at the Fermi level are averaged over about 0.1 eV, so beside a steep edge they take in its tail.", "The rest of the states lies in shells that aren't named, such as most elements' outer s, or in no orbital, as between the atoms. Most metals' empty p shells aren't projected on, so their neighbours' counts and shares take in part of that weight.", "The empty d shell of Sr is projected on for the shares, and not for the counts.", "The d shell of Sr is wide enough to take in part of the neighbours' states, so its weight at the Fermi level can be too high.", "These states are calculated without spin–orbit coupling, which would split Au 5d."], "structure": {"cell": {"a": 4.41, "c": 27.236}, "sites": [["Sr", "3a", 0, 0, 0], ["Mg", "6c", 0, 0, 0.1339], ["Au", "6c", 0, 0, 0.2375], ["Ge", "6c", 0, 0, 0.411]], "relaxed_in": "r²SCAN", "starting_structure": "a calculated one from the Alexandria database"}, "values": {"filled_shells": {"Au 5d": {"electrons_per_atom": 9.7, "centre_eV": -5.38, "lower_mark_eV": -6.2, "upper_mark_eV": -4.3}, "Ge 4s": {"electrons_per_atom": 1.7, "centre_eV": -8.53, "lower_mark_eV": -10.1, "upper_mark_eV": -3.3}, "Ge 4p": {"electrons_per_atom": 3.7, "centre_eV": -2.6, "lower_mark_eV": -6.2, "upper_mark_eV": -0.6}}, "states_at_the_fermi_level_per_eV_per_atom": 0.29, "mean_states_per_eV_per_atom_in_ranges_from_the_fermi_level": {"−1.5 to 0 eV": 0.44, "−0.3 to 0 eV": 0.31, "0 to 0.3 eV": 0.29, "0 to 1.5 eV": 0.26}, "shares_at_the_fermi_level_percent": {"Ge 4p": 39, "Sr 4d": 22, "Au 5d": 7, "Ge 4s": 2, "the rest": 30}, "states_at_the_fermi_level_per_eV_per_atom_of_its_element": {"Sr 4d": 0.45, "Au 5d": 0.072, "Ge 4s": 0.019, "Ge 4p": 0.41}}, "ground_state": {"method": "r²SCAN", "program": "our DFT code", "energy_above_hull_meV_per_atom": 34, "magnetic_order": "none"}, "notes_on_the_results": {"notes": ["Within 1.5 eV of the Fermi level the density of states, per eV and atom and averaged over about 0.1 eV, is highest (0.55) at −1.45 eV. It stays above half of that from −1.88 to +0.42 eV, which reaches beyond those 1.5 eV. Within 1.5 eV of the Fermi level it is lowest (0.21) at +1.45 eV."]}, "run_times": {"this_property": ["Our DFT code, r²SCAN single point with density of states, 2 runs (7 atoms, 9×9×9 k-mesh, 17×17×17 k-mesh for the density of states): 18 to 23 s each on 16 vCPUs (AMD EPYC).", "Of these, the runs added for the analysis of the shells (methods run: r²SCAN) used 4.8 vCPU-minutes.", "Of these, the runs added for the analysis of the Fermi level (methods run: r²SCAN) used 6.1 vCPU-minutes.", "A calculation may also rest on runs that weren't added for it."]}}